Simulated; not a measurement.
{"formula": "BaGe2P2", "space_group": "P4_2mc", "property": "Seebeck coefficient against doping and temperature", "of": {"carriers": "holes"}, "method": {"name": "Boltzmann equation at a constant relaxation time, on r²SCAN's bands with spin–orbit coupling", "program": "The DFT code and BoltzTraP2 26.3.1", "known_error": "In our tests on 18 doped crystals with gaps under 1 eV in r²SCAN, it missed 76 measured coefficients by 24 μV/K in the median, and nine in ten by under 100. Our checks add no k-points between the lines that a note describes, so a value can occasionally be off by several times what they show, above all where many bands cross near an edge, as in a supercell."}, "notes": ["Each mass is that of one parabolic band with as many holes and the same conductivity or Seebeck coefficient. Those are of the holes alone, and count the undoped crystal's own among them.", "The values without an axis are for grains of all orientations side by side.", "While one sign of carrier conducts, the coefficient depends on how the relaxation time changes with energy, and not on its length. The second set of values has scattering in proportion to the density of states, which in doped crystals missed measurements by more, nearly always falling short, and sometimes had the wrong sign.", "Doping only moves the Fermi level in the static crystal's bands, which is crude at 10²¹ per cm³. Phonon drag and polarons are left out, and whether the crystal can be so doped or so heated isn't calculated."], "caution": "Some of these results are doubtful; see the notes after them.", "structure": {"cell": {"a": 7.66, "c": 8.54}, "sites": [["Ba", "2a", 0, 0, 0], ["Ba", "2c", 0, 0.5, 0.0287], ["Ge", "4e", 0.1666, 0.5, 0.6174], ["Ge", "4e", 0.3321, 0.5, 0.369], ["P", "8f", 0.2349, 0.2503, 0.7588]], "relaxed_in": "r²SCAN", "starting_structure": "a measured one from the Crystallography Open Database"}, "values": {"net_doping_per_cm3": [1e+18, 1e+19, 1e+20, 1e+21], "seebeck_coefficient_microvolt_per_K": {"300 K": [361, 176, 54, 42], "600 K": [458, 266, 112, 71], "900 K": [421, 343, 178, 99]}, "seebeck_coefficient_with_scattering_by_density_of_states_microvolt_per_K": {"300 K": [309, 129, 21, -96], "600 K": [397, 204, 48, -77], "900 K": [430, 264, 90, -45]}, "seebeck_coefficient_by_axis_microvolt_per_K": {"a": {"300 K": [360, 176, 55, 49], "600 K": [459, 267, 115, 82], "900 K": [403, 347, 185, 110]}, "c": {"300 K": [361, 176, 53, 22], "600 K": [457, 264, 106, 40], "900 K": [462, 333, 163, 68]}}, "conductivity_over_relaxation_time_1e18_per_ohm_m_s": {"300 K": [0.074, 0.71, 5.8, 24], "600 K": [0.065, 0.63, 5.2, 20], "900 K": [0.057, 0.48, 3.9, 17]}, "conductivity_over_relaxation_time_by_axis_1e18_per_ohm_m_s": {"a": {"300 K": [0.074, 0.72, 5.8, 26], "600 K": [0.065, 0.64, 5.2, 22], "900 K": [0.059, 0.49, 4.0, 19]}, "c": {"300 K": [0.073, 0.7, 5.7, 19], "600 K": [0.063, 0.62, 5.0, 16], "900 K": [0.053, 0.46, 3.7, 14]}}, "undoped_seebeck_coefficient_microvolt_per_K": {"600 K": -76, "900 K": -96}, "undoped_seebeck_coefficient_with_scattering_by_density_of_states_microvolt_per_K": {"600 K": 491, "900 K": 322}, "undoped_seebeck_coefficient_by_axis_microvolt_per_K": {"a": {"600 K": -165, "900 K": -165}, "c": {"600 K": 177, "900 K": 119}}, "undoped_conductivity_over_relaxation_time_1e18_per_ohm_m_s": {"600 K": 0.001, "900 K": 0.031}, "undoped_conductivity_over_relaxation_time_by_axis_1e18_per_ohm_m_s": {"a": {"600 K": 0.0011, "900 K": 0.035}, "c": {"600 K": 0.00079, "900 K": 0.023}}, "undoped_carriers_of_each_sign_per_cm3": {"600 K": 7800000000000000.0, "900 K": 3e+17}, "fermi_level_below_the_valence_band_top_eV": {"300 K": [-0.04, 0.03, 0.19, 0.44], "600 K": [-0.15, -0.02, 0.16, 0.4], "900 K": [-0.28, -0.11, 0.1, 0.36]}, "conductivity_mass_in_electron_masses": {"300 K": [0.38, 0.39, 0.49, 1.2], "600 K": [0.44, 0.45, 0.55, 1.4], "900 K": [0.58, 0.59, 0.72, 1.6]}, "seebeck_mass_in_electron_masses": {"300 K": [0.35, 0.36, 0.39, 1.4], "600 K": [0.38, 0.39, 0.44, 1.2], "900 K": [0.47, 0.48, 0.57, 1.2]}, "highest_power_factor_over_relaxation_time_1e10_W_per_m_K2_s": {"300 K": 4.2, "600 K": 10, "900 K": 17}, "doping_at_that_power_factor_per_cm3": {"300 K": 9e+20, "600 K": 1e+21, "900 K": 1e+21}, "seebeck_coefficient_at_that_power_factor_microvolt_per_K": {"300 K": 43, "600 K": 71, "900 K": 99}, "with_a_coefficient_of_at_least_100_microvolt_per_K": {"highest_power_factor_over_relaxation_time_1e10_W_per_m_K2_s": {"300 K": 2.3, "600 K": 6.5, "900 K": 17}, "doping_at_that_power_factor_per_cm3": {"300 K": 2e+19, "600 K": 1e+20, "900 K": 9e+20}, "seebeck_coefficient_at_that_power_factor_microvolt_per_K": {"300 K": 136, "600 K": 101, "900 K": 101}}, "gap_of_these_bands_eV": 0.87}, "ground_state": {"method": "r²SCAN", "program": "dft", "energy_above_hull_meV_per_atom": 0, "magnetic_order": "none"}, "notes_on_the_results": {"notes": ["The undoped crystal's own electrons and holes change the coefficient by 10 μV/K or more up to 10¹⁸ per cm³ at 900 K, and the second set's often at heavier doping and lower temperature too. Those values hang on the gap, and on giving electrons and holes the same relaxation time. r²SCAN usually makes a gap too narrow. HSE06 gives these bands a gap of 1.25 eV.", "The bands have a gap of 0.87 eV, against a gap of 0.87 eV without spin–orbit coupling.", "Within 0.3 eV of their top, the valence bands have maxima at Γ (one valley).", "The sums count the calculated bands' states within 1.2 eV of the band edges, with BoltzTraP2's limit on the Fermi function's argument (fd._FD_XMAX) set to 60. For the second set, our script finds the mean squared velocity at each energy in bins of 0.005 meV, on up to eight randomly shifted k-meshes.", "BoltzTraP2 interpolated the bands from 319 k-points that symmetry leaves distinct, and misses further points near the edges by about 2 meV. The crystal's lattice planes lie up to 8.5 Å apart, so each k-point near a band edge was put on a line of 20 across the zone, at right angles to those planes. As a check, the sums were repeated with lines of half as many, and with a Fourier series that is smoother from one line to the next, each time with other random shifts. That changes the given tables of Seebeck coefficients and conductivities by 5% or less, with a coefficient's size taken as at least 86 μV/K and at most 500.", "The undoped values hang on the gap, and the coefficient above all on the assumption that electrons and holes have the same relaxation time. At 600 and 900 K the two sets disagree even in its sign, so the bands alone don't settle it. At 600 K they hold only for a perfect crystal, since a real one's defects can outnumber so few carriers. At 300 K so few carriers cross the gap that they aren't given.", "The highest power factor is sought among the dopings of 10¹⁷ to 10²¹ per cm³ that give the coefficient the carriers' own sign, and leave the Fermi level within 0.5 eV of the gap. At 600 and 900 K it is still rising at one of those limits. At 300, 600 and 900 K its coefficient is under 100 μV/K in size, so the carriers' own conduction of heat would leave a poor thermoelectric.", "The remaining notes are on the crystal's structure and ground state.", "At its size, the gap in r²SCAN is typically 20 to 40% too narrow, by our tests, and can be under half the real one."]}, "run_times": {"this_property": ["r²SCAN+SOC single point with band energies, 3 runs (20 atoms, 36 k-points): from 37 s (bands at 18 k-points) to 1.9 min (bands at 77 k-points) on 16 vCPUs (AMD EPYC), summing to 4.1 min.", "r²SCAN+SOC single point with band energies (20 atoms, 36 k-points, bands at 182 k-points): 4.8 min on 16 vCPUs (Intel Xeon).", "BoltzTraP2, band interpolation and Boltzmann transport, 3 runs (20 atoms, 30 bands): from 19 s (279 irreducible k-points) to 21 s (319 irreducible k-points) on 4 vCPUs (AMD EPYC), summing to 60 s.", "BoltzTraP2, band interpolation and search for valleys (20 atoms, 30 bands, 143 irreducible k-points): 2 s on 4 vCPUs (Intel Xeon).", "Together these used 2.4 vCPU-hours."]}}